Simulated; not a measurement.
{"formula": "MgTi2O5", "space_group": "Cmcm", "property": "quasiparticle band gap", "method": {"name": "G₀W₀ from r²SCAN with the DFT code's correction for the incomplete basis, without phonons or spin–orbit coupling", "program": "The DFT code, with the basis correction from", "known_error": "In our tests on 28 compounds of Ti, V or Cr, G₀W₀ from r²SCAN with the basis correction and the self-energy's diagonal alone missed 9 measured band gaps by 0.3 eV on average (by 6% in the median) and by 0.9 at worst, and was too wide in 7 and too narrow in 2. It lay from 0.27 eV below to 2.61 eV above the 19 measured optical gaps, which excitons can lower, and differed from them by 32% in the median. Spin–orbit coupling was included in 24 of those tests."}, "notes": ["Excitons absorb light below this gap: by some tens of meV in a covalent semiconductor, by up to several tenths of an eV in an oxide, and by 1 to 4 eV where molecular ions or separate groups, such as NO₂⁻ or VO₄³⁻, hold them.", "Coordinates of k are in the reciprocal axes of the conventional cell."], "caution": "Some of these results are doubtful; see the notes after them.", "values": {"band_gap_eV": 4.72, "gap_type": "indirect, but nearly direct", "valence_top_at": "Γ", "conduction_bottom_at": "zone-boundary point k = (0, 1, 0)", "least_direct_gap_eV": 4.77, "least_direct_gap_at": "Γ", "numerical_error_eV": 0.25, "quasiparticle_weight_at_valence_top": 0.75, "quasiparticle_weight_at_conduction_bottom": 0.74, "gap_between_the_same_states_in_r²SCAN_eV": 3.26, "gap_between_the_same_states_with_bare_exchange_eV": 15.8}, "measured": ["Measured: band gap 3.4 eV (pseudobrookite).", "Measured: band gap 3.6 eV (298 K)."], "structure": {"cell": {"a": 3.728, "b": 9.724, "c": 10.015}, "sites": [["Mg", "4c", 0, 0.196, 0.25], ["Ti", "8f", 0, 0.1328, 0.5672], ["O", "4c", 0, 0.7833, 0.25], ["O", "8f", 0, 0.0465, 0.113], ["O", "8f", 0, 0.3137, 0.0623]], "relaxed_in": "r²SCAN", "starting_structure": "a calculated one from the Materials Project"}, "ground_state": {"method": "r²SCAN", "program": "dft", "energy_above_hull_meV_per_atom": 0, "band_gap_eV": 3.26, "magnetic_order": "none"}, "notes_on_the_results": {"notes": ["Other k-points, in another valley or along a flat band, lie so near an edge in energy that whether the gap is direct is too close to tell.", "On 24 k-points, with the screening and the empty bands cut off at 100 eV, G₀W₀'s gap is an unconverged 4.76 eV between the final edge states. Extrapolating the mesh, from 12 and 24 points, changes that by −0.01 eV. The DFT code's own correction for the incomplete basis, taken from two further runs on that finer mesh, one without it and one with it and with the program's own choice of bands and screening cutoff, changes it by −0.03 eV. The numerical error is about ±0.25 eV, mostly from the basis. The basis's share of that error isn't measured for this crystal, but is taken as 40% of the correction, and at least 0.25 eV.", "The compact d levels of Ti converge very slowly with the basis in GW, so where they form a band edge, the gap rests on the DFT code's correction for that basis, and may be off by a few tenths of an eV. Its accuracy isn't established for Ti, where the error may be larger.", "As is usual, this G₀W₀ takes only the self-energy's diagonal, and linearises the quasiparticle equation. The weights Z are from the runs without the basis correction.", "The DFT code gives the quasiparticle levels and their correction for the basis, and our own scripts extrapolate them in k-points and interpolate them onto a denser mesh of k-points."]}, "run_times": {"this_property": ["G₀W₀@r²SCAN quasiparticle energies with their ground state, 2 runs (16 atoms, 476 bands, 100 eV screening cutoff): 3.1 min (12 k-points) and 11 min (24 k-points) on 4 vCPUs (Intel Xeon).", "r²SCAN single point with band energies (16 atoms, 48 k-points, bands at 9 k-points): 11 s on 4 vCPUs (AMD EPYC).", "G₀W₀@r²SCAN quasiparticle energies without the basis correction, with their ground state (16 atoms, 24 k-points, 476 bands, 100 eV screening cutoff): 34 s on 4 vCPUs (Intel Xeon).", "G₀W₀@r²SCAN quasiparticle energies with the basis correction, with their ground state (16 atoms, 24 k-points, 350 bands, 101 eV screening cutoff): 37 s on 4 vCPUs (Intel Xeon).", "Together these used 60 vCPU-minutes."]}}